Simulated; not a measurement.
{"material": "amorphous Ga₀.₉Zr₀.₁O₁.₅₅ on GaN", "family": "amorphous insulators on GaN and silicon carbide", "design": {"channel": "GaN", "host": "Ga", "guest": "Zr", "share": 0.1, "nitrogen": 0}, "what": "one periodic stack of amorphous Ga₀.₉Zr₀.₁O₁.₅₅ and GaN(0001), with two interfaces", "formula": "Ga164Zr5H18N120O85", "method": "Quenched from the melt with the learned potential PET-MAD, and partly relaxed in r²SCAN with the channel's inner planes held. The barriers use this stack's line-up, HSE06 edges for the channel, and dielectric-dependent PBE0 edges for the vibrating glass. The channel is two mirrored halves, whose backs are capped with hydrogen and face each other across a gap.", "check_against_measurements": {"summary": "Barriers for holes were compared with 18 photoemission values from three groups, mostly of simple oxides on GaN. A change of insulator within one group's values was 0.63 eV off, against 1.03 eV for predicting no change, but among the metal oxides alone it was hardly better than predicting no change. Barriers for electrons failed the same check (1.6 eV off, no better than no change), and oxynitrides, the interface's own dipole and the other properties are unchecked.", "properties": {"barrier for holes": {"bar": "missed, with an error in a change of 0.63 eV, where 0.5 was allowed and predicting no change gives 1.03", "least_change_taken_as_resolved": "0.65 eV"}}, "failed": {"barrier for electrons": "an error in a change of 1.63 eV, against a bar of 0.50 and 1.60 for predicting no change"}}, "known_limit": "Against 12 measured cases on GaN and SiC, ten of this method's conduction edges were within about 0.8 eV, as often high as low. MgO's was about 3 eV too low, and that of an oxide of Al and Ti 1.5 eV too high. So a change in the barrier for electrons between insulators was no better than predicting none.", "caveats": ["By our own rule, a cell is partly crystallised if its cations' strongest Bragg peak is over half a perfect crystal's. Glassy ones have 0.15 to 0.4 of it, and some lie between.", "The hybrid's gaps of these glasses can miss those of real films by about 2 eV either way. Silica's is 9.9 eV against a measured 8.9 (Afanas'ev and Stesmans, 2000), and MgO's barriers on GaN are 2.3 eV for holes and 0.1 for electrons, against a measured 1.2 and 2.8 (Supardan and colleagues, 2019)."], "against_photoemission": "This very pair wasn't compared. In the check's Ga₂O₃ on GaN, the insulator's conduction edge over the channel's valence edge is 0.38 eV below one group's measured value, and the barrier for holes is within 0.1 eV of one group's measured value. This design may miss by another amount.", "quench_ps": 14.1, "partly_crystallised": false, "strongest_bragg_peak_of_the_cations": 0.227, "barriers_ev": {"electrons": 0.241, "holes": 1.531}, "r2scan_gap_at_one_k_point_ev": 2.36, "largest_force_left_ev_angstrom": 0.113, "structure_from_learned_potential": {"lattice_angstrom": [[9.567, 5.524, 0.0], [-9.567, 5.524, 0.0], [0.0, 0.0, 45.753]], "sites_fractional": [["Ga", 0.0026, 0.5, 0.6133], ["Ga", 0.1706, 0.8339, 0.6128], ["Ga", 0.0037, 0.9948, 0.6151], ["Ga", 0.1697, 0.3313, 0.6136], ["Ga", 0.3381, 0.6714, 0.6133], ["Ga", 0.3392, 0.1669, 0.6139], ["Ga", 0.5045, 0.4987, 0.6141], ["Ga", 0.6701, 0.833, 0.6101], ["Ga", 0.5051, 0.9994, 0.6104], ["Ga", 0.6728, 0.3329, 0.6133], ["Ga", 0.8339, 0.6682, 0.6127], ["Ga", 0.8389, 0.1651, 0.6136], ["N", 0.1688, 0.6658, 0.5992], ["N", 0.3375, 0.0007, 0.5987], ["N", 0.1699, 0.1626, 0.6], ["N", 0.3371, 0.5013, 0.6008], ["N", 0.5027, 0.833, 0.5974], ["N", 0.5051, 0.3332, 0.5996], ["N", 0.6665, 0.6635, 0.598], ["N", 0.8408, 0.0006, 0.5993], ["N", 0.6735, 0.1674, 0.5991], ["N", 0.8363, 0.5012, 0.5995], ["N", 0.003, 0.8321, 0.5992], ["N", 0.0031, 0.3333, 0.5997], ["Ga", 0.1669, 0.6666, 0.5566], ["Ga", 0.3334, 0.0004, 0.5563], ["Ga", 0.1668, 0.1655, 0.5572], ["Ga", 0.3341, 0.5003, 0.5573], ["Ga", 0.4998, 0.8328, 0.5556], ["Ga", 0.5005, 0.3333, 0.5568], ["Ga", 0.6664, 0.6655, 0.556], ["Ga", 0.8352, 0.0007, 0.5566], ["Ga", 0.668, 0.1672, 0.5563], ["Ga", 0.8338, 0.5003, 0.5567], ["Ga", 0.0004, 0.8336, 0.5567], ["Ga", 0.0004, 0.3334, 0.5569], ["N", 0.0, 0.5, 0.5425], ["N", 0.1667, 0.8333, 0.5425], ["N", 0.0, 0.0, 0.5425], ["N", 0.1667, 0.3333, 0.5425], ["N", 0.3333, 0.6667, 0.5425], ["N", 0.3333, 0.1667, 0.5425], ["N", 0.5, 0.5, 0.5425], ["N", 0.6667, 0.8333, 0.5425], ["N", 0.5, 0.0, 0.5425], ["N", 0.6667, 0.3333, 0.5425], ["N", 0.8333, 0.6667, 0.5425], ["N", 0.8333, 0.1667, 0.5425], ["Ga", 0.0, 0.5, 0.4997], ["Ga", 0.1667, 0.8333, 0.4997], ["Ga", 0.0, 0.0, 0.4997], ["Ga", 0.1667, 0.3333, 0.4997], ["Ga", 0.3333, 0.6667, 0.4997], ["Ga", 0.3333, 0.1667, 0.4997], ["Ga", 0.5, 0.5, 0.4997], ["Ga", 0.6667, 0.8333, 0.4997], ["Ga", 0.5, 0.0, 0.4997], ["Ga", 0.6667, 0.3333, 0.4997], ["Ga", 0.8333, 0.6667, 0.4997], ["Ga", 0.8333, 0.1667, 0.4997], ["N", 0.1667, 0.6667, 0.4857], ["N", 0.3333, 1.0, 0.4857], ["N", 0.1667, 0.1667, 0.4857], ["N", 0.3333, 0.5, 0.4857], ["N", 0.5, 0.8333, 0.4857], ["N", 0.5, 0.3333, 0.4857], ["N", 0.6667, 0.6667, 0.4857], ["N", 0.8333, 1.0, 0.4857], ["N", 0.6667, 0.1667, 0.4857], ["N", 0.8333, 0.5, 0.4857], ["N", 0.0, 0.8333, 0.4857], ["N", 1.0, 0.3333, 0.4857], ["Ga", 0.1667, 0.6667, 0.4429], ["Ga", 0.3333, 1.0, 0.4429], ["Ga", 0.1667, 0.1667, 0.4429], ["Ga", 0.3333, 0.5, 0.4429], ["Ga", 0.5, 0.8333, 0.4429], ["Ga", 0.5, 0.3333, 0.4429], ["Ga", 0.6667, 0.6667, 0.4429], ["Ga", 0.8333, 1.0, 0.4429], ["Ga", 0.6667, 0.1667, 0.4429], ["Ga", 0.8333, 0.5, 0.4429], ["Ga", 0.0, 0.8333, 0.4429], ["Ga", 1.0, 0.3333, 0.4429], ["N", 0.0, 0.5, 0.429], ["N", 0.1667, 0.8333, 0.429], ["N", 0.0, 0.0, 0.429], ["N", 0.1667, 0.3333, 0.429], ["N", 0.3333, 0.6667, 0.429], ["N", 0.3333, 0.1667, 0.429], ["N", 0.5, 0.5, 0.429], ["N", 0.6667, 0.8333, 0.429], ["N", 0.5, 0.0, 0.429], ["N", 0.6667, 0.3333, 0.429], ["N", 0.8333, 0.6667, 0.429], ["N", 0.8333, 0.1667, 0.429], ["Ga", 0.0, 0.5, 0.3862], ["Ga", 0.1667, 0.8333, 0.3862], ["Ga", 0.0, 0.0, 0.3862], ["Ga", 0.1667, 0.3333, 0.3862], ["Ga", 0.3333, 0.6667, 0.3862], ["Ga", 0.3333, 0.1667, 0.3862], ["Ga", 0.5, 0.5, 0.3862], ["Ga", 0.6667, 0.8333, 0.3862], ["Ga", 0.5, 0.0, 0.3862], ["Ga", 0.6667, 0.3333, 0.3862], ["Ga", 0.8333, 0.6667, 0.3862], ["Ga", 0.8333, 0.1667, 0.3862], ["N", 0.1667, 0.6667, 0.3722], ["N", 0.3333, 1.0, 0.3722], ["N", 0.1667, 0.1667, 0.3722], ["N", 0.3333, 0.5, 0.3722], ["N", 0.5, 0.8333, 0.3722], ["N", 0.5, 0.3333, 0.3722], ["N", 0.6667, 0.6667, 0.3722], ["N", 0.8333, 1.0, 0.3722], ["N", 0.6667, 0.1667, 0.3722], ["N", 0.8333, 0.5, 0.3722], ["N", 0.0, 0.8333, 0.3722], ["N", 1.0, 0.3333, 0.3722], ["H", 0.3333, 1.0, 0.3499], ["H", 0.1667, 0.1667, 0.3499], ["H", 0.3333, 0.5, 0.3499], ["H", 0.5, 0.8333, 0.3499], ["H", 0.6667, 0.6667, 0.3499], ["H", 0.6667, 0.1667, 0.3499], ["H", 0.8333, 0.5, 0.3499], ["H", 0.0, 0.8333, 0.3499], ["H", 1.0, 0.3333, 0.3499], ["Ga", 0.9975, 0.4955, 0.0017], ["Ga", 0.1636, 0.8273, 0.9973], ["Ga", 0.9936, 0.9955, 0.9948], ["Ga", 0.1636, 0.3299, 0.9989], ["Ga", 0.3318, 0.6597, 0.0004], ["Ga", 0.3274, 0.164, 0.998], ["Ga", 0.5073, 0.502, 0.9995], ["Ga", 0.6653, 0.8342, 0.0031], ["Ga", 0.4962, 0.993, 0.0013], ["Ga", 0.6624, 0.3289, 0.0013], ["Ga", 0.8371, 0.6656, 0.0025], ["Ga", 0.8345, 0.1675, 0.0022], ["N", 0.1665, 0.6639, 0.0137], ["N", 0.3291, 0.9963, 0.0123], ["N", 0.158, 0.1607, 0.0123], ["N", 0.3348, 0.4941, 0.0132], ["N", 0.4947, 0.8273, 0.0153], ["N", 0.4956, 0.3296, 0.0137], ["N", 0.6702, 0.6683, 0.0152], ["N", 0.8347, 0.0003, 0.0141], ["N", 0.6629, 0.1625, 0.0147], ["N", 0.8293, 0.4949, 0.015], ["N", 0.0038, 0.837, 0.0131], ["N", 0.0014, 0.3324, 0.0153], ["Ga", 0.167, 0.6672, 0.0564], ["Ga", 0.332, 0.9996, 0.0558], ["Ga", 0.1646, 0.1652, 0.0553], ["Ga", 0.3334, 0.4986, 0.0562], ["Ga", 0.499, 0.8324, 0.0574], ["Ga", 0.4987, 0.3326, 0.0563], ["Ga", 0.6669, 0.6663, 0.0573], ["Ga", 0.8352, 0.0004, 0.0566], ["Ga", 0.6662, 0.1662, 0.0571], ["Ga", 0.8327, 0.4992, 0.0573], ["Ga", 0.0018, 0.8358, 0.0559], ["Ga", 0.001, 0.3334, 0.0572], ["N", 0.0, 0.5, 0.0708], ["N", 0.1667, 0.8333, 0.0708], ["N", 0.0, 0.0, 0.0708], ["N", 0.1667, 0.3333, 0.0708], ["N", 0.3333, 0.6667, 0.0708], ["N", 0.3333, 0.1667, 0.0708], ["N", 0.5, 0.5, 0.0708], ["N", 0.6667, 0.8333, 0.0708], ["N", 0.5, 0.0, 0.0708], ["N", 0.6667, 0.3333, 0.0708], ["N", 0.8333, 0.6667, 0.0708], ["N", 0.8333, 0.1667, 0.0708], ["Ga", 0.0, 0.5, 0.1135], ["Ga", 0.1667, 0.8333, 0.1135], ["Ga", 0.0, 0.0, 0.1135], ["Ga", 0.1667, 0.3333, 0.1135], ["Ga", 0.3333, 0.6667, 0.1135], ["Ga", 0.3333, 0.1667, 0.1135], ["Ga", 0.5, 0.5, 0.1135], ["Ga", 0.6667, 0.8333, 0.1135], ["Ga", 0.5, 0.0, 0.1135], ["Ga", 0.6667, 0.3333, 0.1135], ["Ga", 0.8333, 0.6667, 0.1135], ["Ga", 0.8333, 0.1667, 0.1135], ["N", 0.1667, 0.6667, 0.1275], ["N", 0.3333, 1.0, 0.1275], ["N", 0.1667, 0.1667, 0.1275], ["N", 0.3333, 0.5, 0.1275], ["N", 0.5, 0.8333, 0.1275], ["N", 0.5, 0.3333, 0.1275], ["N", 0.6667, 0.6667, 0.1275], ["N", 0.8333, 1.0, 0.1275], ["N", 0.6667, 0.1667, 0.1275], ["N", 0.8333, 0.5, 0.1275], ["N", 0.0, 0.8333, 0.1275], ["N", 1.0, 0.3333, 0.1275], ["Ga", 0.1667, 0.6667, 0.1703], ["Ga", 0.3333, 1.0, 0.1703], ["Ga", 0.1667, 0.1667, 0.1703], ["Ga", 0.3333, 0.5, 0.1703], ["Ga", 0.5, 0.8333, 0.1703], ["Ga", 0.5, 0.3333, 0.1703], ["Ga", 0.6667, 0.6667, 0.1703], ["Ga", 0.8333, 1.0, 0.1703], ["Ga", 0.6667, 0.1667, 0.1703], ["Ga", 0.8333, 0.5, 0.1703], ["Ga", 0.0, 0.8333, 0.1703], ["Ga", 1.0, 0.3333, 0.1703], ["N", 0.0, 0.5, 0.1843], ["N", 0.1667, 0.8333, 0.1843], ["N", 0.0, 0.0, 0.1843], ["N", 0.1667, 0.3333, 0.1843], ["N", 0.3333, 0.6667, 0.1843], ["N", 0.3333, 0.1667, 0.1843], ["N", 0.5, 0.5, 0.1843], ["N", 0.6667, 0.8333, 0.1843], ["N", 0.5, 0.0, 0.1843], ["N", 0.6667, 0.3333, 0.1843], ["N", 0.8333, 0.6667, 0.1843], ["N", 0.8333, 0.1667, 0.1843], ["Ga", 0.0, 0.5, 0.2271], ["Ga", 0.1667, 0.8333, 0.2271], ["Ga", 0.0, 0.0, 0.2271], ["Ga", 0.1667, 0.3333, 0.2271], ["Ga", 0.3333, 0.6667, 0.2271], ["Ga", 0.3333, 0.1667, 0.2271], ["Ga", 0.5, 0.5, 0.2271], ["Ga", 0.6667, 0.8333, 0.2271], ["Ga", 0.5, 0.0, 0.2271], ["Ga", 0.6667, 0.3333, 0.2271], ["Ga", 0.8333, 0.6667, 0.2271], ["Ga", 0.8333, 0.1667, 0.2271], ["N", 0.1667, 0.6667, 0.241], ["N", 0.3333, 1.0, 0.241], ["N", 0.1667, 0.1667, 0.241], ["N", 0.3333, 0.5, 0.241], ["N", 0.5, 0.8333, 0.241], ["N", 0.5, 0.3333, 0.241], ["N", 0.6667, 0.6667, 0.241], ["N", 0.8333, 1.0, 0.241], ["N", 0.6667, 0.1667, 0.241], ["N", 0.8333, 0.5, 0.241], ["N", 0.0, 0.8333, 0.241], ["N", 1.0, 0.3333, 0.241], ["H", 0.3333, 1.0, 0.2633], ["H", 0.1667, 0.1667, 0.2633], ["H", 0.3333, 0.5, 0.2633], ["H", 0.5, 0.8333, 0.2633], ["H", 0.6667, 0.6667, 0.2633], ["H", 0.6667, 0.1667, 0.2633], ["H", 0.8333, 0.5, 0.2633], ["H", 0.0, 0.8333, 0.2633], ["H", 1.0, 0.3333, 0.2633], ["Zr", 0.1679, 0.6611, 0.6813], ["O", 0.1325, 0.4974, 0.9156], ["Ga", 0.1486, 0.0885, 0.8559], ["O", 0.9809, 0.0773, 0.7688], ["Ga", 0.8025, 0.6106, 0.8005], ["Ga", 0.9613, 0.8206, 0.6806], ["O", 0.3772, 0.6727, 0.7548], ["O", 0.8399, 0.1528, 0.6547], ["O", 0.3201, 0.6132, 0.8617], ["O", 0.8871, 0.0249, 0.7104], ["O", 0.7345, 0.9947, 0.8158], ["O", 0.6137, 0.2255, 0.8694], ["O", 0.9872, 0.6404, 0.8034], ["Ga", 0.9794, 0.129, 0.6749], ["O", 0.5208, 0.4899, 0.655], ["O", 0.985, 0.6712, 0.692], ["Ga", 0.0134, 0.6289, 0.7593], ["O", 0.6269, 0.9926, 0.7006], ["O", 0.8606, 0.3885, 0.9134], ["Ga", 0.5111, 0.485, 0.8183], ["O", 0.3897, 0.5289, 0.7998], ["Ga", 0.2785, 0.4925, 0.9358], ["O", 0.4113, 0.7881, 0.8085], ["Ga", 0.3654, 0.8225, 0.7716], ["O", 0.1084, 0.9509, 0.7175], ["Ga", 0.5128, 0.3152, 0.8712], ["O", 0.5513, 0.7264, 0.6985], ["O", 0.7893, 0.7544, 0.7044], ["Zr", 0.9436, 0.5898, 0.9317], ["O", 0.3561, 0.6532, 0.96], ["O", 0.6616, 0.8359, 0.963], ["O", 0.5155, 0.9819, 0.961], ["Zr", 0.9343, 0.4188, 0.8145], ["O", 0.1013, 0.714, 0.9005], ["O", 0.0505, 0.5763, 0.8502], ["O", 0.3504, 0.1719, 0.8538], ["O", 0.7486, 0.5643, 0.9162], ["O", 0.86, 0.8579, 0.9019], ["O", 0.5643, 0.5322, 0.9607], ["O", 0.671, 0.8546, 0.7579], ["O", 0.1841, 0.7969, 0.7654], ["O", 0.0902, 0.3574, 0.7483], ["O", 0.7459, 0.1467, 0.7519], ["Ga", 0.0392, 0.7361, 0.8401], ["Ga", 0.5061, 0.8073, 0.9408], ["O", 0.5801, 0.7238, 0.9142], ["O", 0.8387, 0.3212, 0.7022], ["Ga", 0.6521, 0.6695, 0.671], ["O", 0.8332, 0.1913, 0.9623], ["O", 0.9946, 0.9808, 0.6567], ["Ga", 0.5996, 0.4204, 0.9372], ["O", 0.3007, 0.1709, 0.9595], ["Ga", 0.7935, 0.0355, 0.776], ["Ga", 0.3021, 0.1574, 0.9211], ["Ga", 0.0653, 0.0856, 0.7322], ["O", 0.4584, 0.9426, 0.8558], ["Ga", 0.7849, 0.2515, 0.8856], ["Zr", 0.7518, 0.7459, 0.938], ["O", 0.9475, 0.9619, 0.9544], ["Ga", 0.5166, 0.8381, 0.6719], ["O", 0.3783, 0.1697, 0.6539], ["Ga", 0.8036, 0.8192, 0.8622], ["O", 0.1722, 0.9235, 0.841], ["O", 0.5651, 0.27, 0.7518], ["O", 0.3361, 0.0166, 0.9083], ["O", 0.1076, 0.6017, 0.7262], ["Ga", 0.2242, 0.5324, 0.7352], ["Ga", 0.3604, 0.0037, 0.6694], ["Ga", 0.5295, 0.3273, 0.6782], ["Ga", 0.9158, 0.135, 0.8347], ["O", 0.1171, 0.2169, 0.703], ["O", 0.8828, 0.2714, 0.8513], ["Ga", 0.3721, 0.0316, 0.8359], ["O", 0.2436, 0.2251, 0.7567], ["O", 0.3056, 0.8623, 0.6988], ["Ga", 0.6972, 0.1622, 0.6769], ["Ga", 0.5729, 0.2638, 0.793], ["O", 0.6505, 0.8176, 0.6496], ["Ga", 0.9803, 0.329, 0.9369], ["O", 0.1374, 0.475, 0.8047], ["O", 0.928, 0.2328, 0.7986], ["O", 0.3666, 0.4615, 0.907], ["O", 0.5509, 0.5336, 0.7459], ["O", 0.1456, 0.1051, 0.8979], ["O", 0.9796, 0.4816, 0.9621], ["Ga", 0.4327, 0.3324, 0.7466], ["Ga", 0.8501, 0.4791, 0.6795], ["O", 0.2542, 0.5221, 0.6962], ["Ga", 0.3001, 0.6007, 0.8216], ["O", 0.4199, 0.9782, 0.749], ["O", 0.6946, 0.3282, 0.6543], ["Ga", 0.2683, 0.3665, 0.686], ["O", 0.6948, 0.4724, 0.6986], ["O", 0.8521, 0.6463, 0.7585], ["O", 0.1558, 0.2995, 0.6526], ["O", 0.9411, 0.1899, 0.9087], ["O", 0.8627, 0.6722, 0.9626], ["O", 0.1447, 0.7871, 0.9574], ["Ga", 0.4913, 0.016, 0.8928], ["Ga", 0.9044, 0.3164, 0.7396], ["Ga", 0.2373, 0.9082, 0.7316], ["O", 0.5303, 0.1603, 0.6958], ["O", 0.1277, 0.21, 0.8287], ["O", 0.6563, 0.6455, 0.8005], ["O", 0.6631, 0.0942, 0.91], ["O", 0.5162, 0.9986, 0.6514], ["O", 0.9143, 0.4378, 0.7682], ["Ga", 0.5662, 0.8859, 0.8346], ["O", 0.8189, 0.6846, 0.6523], ["Ga", 0.7264, 0.5952, 0.7286], ["O", 0.4527, 0.3319, 0.7957], ["Ga", 0.6629, 0.1513, 0.948], ["Zr", 0.1366, 0.2795, 0.7867], ["Ga", 0.5797, 0.1216, 0.733], ["Ga", 0.4774, 0.6076, 0.8825], ["Ga", 0.2492, 0.841, 0.9249], ["O", 0.941, 0.0011, 0.8534], ["O", 0.614, 0.7699, 0.8562], ["O", 0.4888, 0.0836, 0.8051], ["O", 0.3425, 0.7105, 0.6532], ["Ga", 0.5392, 0.6637, 0.7701], ["O", 0.4029, 0.3365, 0.7045], ["O", 0.6423, 0.3032, 0.9601], ["Ga", 0.1613, 0.5934, 0.882], ["O", 0.1452, 0.3459, 0.9587], ["O", 0.4003, 0.8265, 0.9114], ["O", 0.8597, 0.7095, 0.842], ["Ga", 0.9728, 0.0476, 0.917], ["O", 0.7335, 0.4136, 0.8108], ["O", 0.1854, 0.8523, 0.6529], ["O", 0.0072, 0.5143, 0.654], ["O", 0.5278, 0.4825, 0.8581], ["Ga", 0.7072, 0.8822, 0.7167], ["O", 0.4793, 0.2976, 0.9107]]}, "structure_after_r2scan": {"lattice_angstrom": [[9.567, 5.524, 0.0], [-9.567, 5.524, 0.0], [0.0, 0.0, 45.753]], "sites_fractional": [["Ga", 0.0032, 0.5038, 0.6136], ["Ga", 0.1705, 0.837, 0.6129], ["Ga", 0.0035, 0.9983, 0.6148], ["Ga", 0.1698, 0.3341, 0.6139], ["Ga", 0.3377, 0.675, 0.6138], ["Ga", 0.3393, 0.1705, 0.6139], ["Ga", 0.5039, 0.5015, 0.6142], ["Ga", 0.6692, 0.8352, 0.6101], ["Ga", 0.5041, 0.0022, 0.6106], ["Ga", 0.6728, 0.3355, 0.6133], ["Ga", 0.8324, 0.6695, 0.6119], ["Ga", 0.8388, 0.168, 0.6139], ["N", 0.1692, 0.6692, 0.5992], ["N", 0.3372, 0.004, 0.5987], ["N", 0.17, 0.1657, 0.6], ["N", 0.3368, 0.5043, 0.601], ["N", 0.5021, 0.836, 0.5975], ["N", 0.5054, 0.3364, 0.5997], ["N", 0.6653, 0.6659, 0.5978], ["N", 0.84, 0.003, 0.5993], ["N", 0.6734, 0.1697, 0.5992], ["N", 0.8364, 0.5032, 0.5994], ["N", 0.0025, 0.8346, 0.5992], ["N", 0.0033, 0.3364, 0.5999], ["Ga", 0.167, 0.667, 0.5567], ["Ga", 0.3334, 0.0007, 0.5563], ["Ga", 0.1669, 0.166, 0.5572], ["Ga", 0.334, 0.5009, 0.5574], ["Ga", 0.4995, 0.8331, 0.5557], ["Ga", 0.5007, 0.3338, 0.5569], ["Ga", 0.666, 0.6657, 0.5559], ["Ga", 0.8351, 0.0011, 0.5566], ["Ga", 0.6681, 0.1675, 0.5564], ["Ga", 0.8339, 0.5004, 0.5567], ["Ga", 0.0005, 0.834, 0.5566], ["Ga", 0.0005, 0.3339, 0.557], ["N", 0.0, 0.5, 0.5425], ["N", 0.1667, 0.8333, 0.5425], ["N", 0.0, 0.0, 0.5425], ["N", 0.1667, 0.3333, 0.5425], ["N", 0.3333, 0.6667, 0.5425], ["N", 0.3333, 0.1667, 0.5425], ["N", 0.5, 0.5, 0.5425], ["N", 0.6667, 0.8333, 0.5425], ["N", 0.5, 0.0, 0.5425], ["N", 0.6667, 0.3333, 0.5425], ["N", 0.8333, 0.6667, 0.5425], ["N", 0.8333, 0.1667, 0.5425], ["Ga", 0.0, 0.5, 0.4997], ["Ga", 0.1667, 0.8333, 0.4997], ["Ga", 0.0, 0.0, 0.4997], ["Ga", 0.1667, 0.3333, 0.4997], ["Ga", 0.3333, 0.6667, 0.4997], ["Ga", 0.3333, 0.1667, 0.4997], ["Ga", 0.5, 0.5, 0.4997], ["Ga", 0.6667, 0.8333, 0.4997], ["Ga", 0.5, 0.0, 0.4997], ["Ga", 0.6667, 0.3333, 0.4997], ["Ga", 0.8333, 0.6667, 0.4997], ["Ga", 0.8333, 0.1667, 0.4997], ["N", 0.1667, 0.6667, 0.4857], ["N", 0.3333, 1.0, 0.4857], ["N", 0.1667, 0.1667, 0.4857], ["N", 0.3333, 0.5, 0.4857], ["N", 0.5, 0.8333, 0.4857], ["N", 0.5, 0.3333, 0.4857], ["N", 0.6667, 0.6667, 0.4857], ["N", 0.8333, 1.0, 0.4857], ["N", 0.6667, 0.1667, 0.4857], ["N", 0.8333, 0.5, 0.4857], ["N", 0.0, 0.8333, 0.4857], ["N", 1.0, 0.3333, 0.4857], ["Ga", 0.1667, 0.6667, 0.4429], ["Ga", 0.3333, 1.0, 0.4429], ["Ga", 0.1667, 0.1667, 0.4429], ["Ga", 0.3333, 0.5, 0.4429], ["Ga", 0.5, 0.8333, 0.4429], ["Ga", 0.5, 0.3333, 0.4429], ["Ga", 0.6667, 0.6667, 0.4429], ["Ga", 0.8333, 1.0, 0.4429], ["Ga", 0.6667, 0.1667, 0.4429], ["Ga", 0.8333, 0.5, 0.4429], ["Ga", 0.0, 0.8333, 0.4429], ["Ga", 1.0, 0.3333, 0.4429], ["N", 0.0, 0.5, 0.429], ["N", 0.1667, 0.8333, 0.429], ["N", 0.0, 0.0, 0.429], ["N", 0.1667, 0.3333, 0.429], ["N", 0.3333, 0.6667, 0.429], ["N", 0.3333, 0.1667, 0.429], ["N", 0.5, 0.5, 0.429], ["N", 0.6667, 0.8333, 0.429], ["N", 0.5, 0.0, 0.429], ["N", 0.6667, 0.3333, 0.429], ["N", 0.8333, 0.6667, 0.429], ["N", 0.8333, 0.1667, 0.429], ["Ga", 0.0, 0.5, 0.3862], ["Ga", 0.1667, 0.8333, 0.3862], ["Ga", 0.0, 0.0, 0.3862], ["Ga", 0.1667, 0.3333, 0.3862], ["Ga", 0.3333, 0.6667, 0.3862], ["Ga", 0.3333, 0.1667, 0.3862], ["Ga", 0.5, 0.5, 0.3862], ["Ga", 0.6667, 0.8333, 0.3862], ["Ga", 0.5, 0.0, 0.3862], ["Ga", 0.6667, 0.3333, 0.3862], ["Ga", 0.8333, 0.6667, 0.3862], ["Ga", 0.8333, 0.1667, 0.3862], ["N", 0.1667, 0.6667, 0.3722], ["N", 0.3333, 1.0, 0.3722], ["N", 0.1667, 0.1667, 0.3722], ["N", 0.3333, 0.5, 0.3722], ["N", 0.5, 0.8333, 0.3722], ["N", 0.5, 0.3333, 0.3722], ["N", 0.6667, 0.6667, 0.3722], ["N", 0.8333, 1.0, 0.3722], ["N", 0.6667, 0.1667, 0.3722], ["N", 0.8333, 0.5, 0.3722], ["N", 0.0, 0.8333, 0.3722], ["N", 1.0, 0.3333, 0.3722], ["H", 0.3333, 1.0, 0.3499], ["H", 0.1667, 0.1667, 0.3499], ["H", 0.3333, 0.5, 0.3499], ["H", 0.5, 0.8333, 0.3499], ["H", 0.6667, 0.6667, 0.3499], ["H", 0.6667, 0.1667, 0.3499], ["H", 0.8333, 0.5, 0.3499], ["H", 0.0, 0.8333, 0.3499], ["H", 1.0, 0.3333, 0.3499], ["Ga", 0.9959, 0.4957, 0.0014], ["Ga", 0.1619, 0.8278, 0.9986], ["Ga", 0.992, 0.9949, 0.9951], ["Ga", 0.162, 0.3305, 0.9986], ["Ga", 0.3295, 0.6596, 0.0007], ["Ga", 0.3253, 0.1638, 0.998], ["Ga", 0.5038, 0.5019, 0.9997], ["Ga", 0.6644, 0.834, 0.0035], ["Ga", 0.4966, 0.9947, 0.0006], ["Ga", 0.6607, 0.3299, 0.001], ["Ga", 0.8348, 0.6662, 0.0029], ["Ga", 0.8321, 0.168, 0.0013], ["N", 0.1646, 0.6633, 0.014], ["N", 0.3296, 0.9972, 0.0122], ["N", 0.157, 0.1613, 0.0122], ["N", 0.3325, 0.4943, 0.0134], ["N", 0.4936, 0.8286, 0.015], ["N", 0.4939, 0.3298, 0.0136], ["N", 0.6678, 0.6676, 0.0154], ["N", 0.8335, 0.0015, 0.0139], ["N", 0.6617, 0.1636, 0.0144], ["N", 0.8282, 0.4954, 0.0149], ["N", 0.0014, 0.8369, 0.0136], ["N", 0.9992, 0.332, 0.0149], ["Ga", 0.1667, 0.6668, 0.0566], ["Ga", 0.3325, 0.9999, 0.0558], ["Ga", 0.1644, 0.1655, 0.0553], ["Ga", 0.333, 0.4986, 0.0563], ["Ga", 0.4987, 0.8328, 0.0573], ["Ga", 0.4985, 0.3326, 0.0563], ["Ga", 0.6665, 0.6662, 0.0574], ["Ga", 0.8353, 0.001, 0.0565], ["Ga", 0.6661, 0.1663, 0.0569], ["Ga", 0.8326, 0.4991, 0.0573], ["Ga", 0.0012, 0.8356, 0.0562], ["Ga", 0.0007, 0.3333, 0.057], ["N", 0.0, 0.5, 0.0708], ["N", 0.1667, 0.8333, 0.0708], ["N", 0.0, 0.0, 0.0708], ["N", 0.1667, 0.3333, 0.0708], ["N", 0.3333, 0.6667, 0.0708], ["N", 0.3333, 0.1667, 0.0708], ["N", 0.5, 0.5, 0.0708], ["N", 0.6667, 0.8333, 0.0708], ["N", 0.5, 0.0, 0.0708], ["N", 0.6667, 0.3333, 0.0708], ["N", 0.8333, 0.6667, 0.0708], ["N", 0.8333, 0.1667, 0.0708], ["Ga", 0.0, 0.5, 0.1135], ["Ga", 0.1667, 0.8333, 0.1135], ["Ga", 0.0, 0.0, 0.1135], ["Ga", 0.1667, 0.3333, 0.1135], ["Ga", 0.3333, 0.6667, 0.1135], ["Ga", 0.3333, 0.1667, 0.1135], ["Ga", 0.5, 0.5, 0.1135], ["Ga", 0.6667, 0.8333, 0.1135], ["Ga", 0.5, 0.0, 0.1135], ["Ga", 0.6667, 0.3333, 0.1135], ["Ga", 0.8333, 0.6667, 0.1135], ["Ga", 0.8333, 0.1667, 0.1135], ["N", 0.1667, 0.6667, 0.1275], ["N", 0.3333, 1.0, 0.1275], ["N", 0.1667, 0.1667, 0.1275], ["N", 0.3333, 0.5, 0.1275], ["N", 0.5, 0.8333, 0.1275], ["N", 0.5, 0.3333, 0.1275], ["N", 0.6667, 0.6667, 0.1275], ["N", 0.8333, 1.0, 0.1275], ["N", 0.6667, 0.1667, 0.1275], ["N", 0.8333, 0.5, 0.1275], ["N", 0.0, 0.8333, 0.1275], ["N", 1.0, 0.3333, 0.1275], ["Ga", 0.1667, 0.6667, 0.1703], ["Ga", 0.3333, 1.0, 0.1703], ["Ga", 0.1667, 0.1667, 0.1703], ["Ga", 0.3333, 0.5, 0.1703], ["Ga", 0.5, 0.8333, 0.1703], ["Ga", 0.5, 0.3333, 0.1703], ["Ga", 0.6667, 0.6667, 0.1703], ["Ga", 0.8333, 1.0, 0.1703], ["Ga", 0.6667, 0.1667, 0.1703], ["Ga", 0.8333, 0.5, 0.1703], ["Ga", 0.0, 0.8333, 0.1703], ["Ga", 1.0, 0.3333, 0.1703], ["N", 0.0, 0.5, 0.1843], ["N", 0.1667, 0.8333, 0.1843], ["N", 0.0, 0.0, 0.1843], ["N", 0.1667, 0.3333, 0.1843], ["N", 0.3333, 0.6667, 0.1843], ["N", 0.3333, 0.1667, 0.1843], ["N", 0.5, 0.5, 0.1843], ["N", 0.6667, 0.8333, 0.1843], ["N", 0.5, 0.0, 0.1843], ["N", 0.6667, 0.3333, 0.1843], ["N", 0.8333, 0.6667, 0.1843], ["N", 0.8333, 0.1667, 0.1843], ["Ga", 0.0, 0.5, 0.2271], ["Ga", 0.1667, 0.8333, 0.2271], ["Ga", 0.0, 0.0, 0.2271], ["Ga", 0.1667, 0.3333, 0.2271], ["Ga", 0.3333, 0.6667, 0.2271], ["Ga", 0.3333, 0.1667, 0.2271], ["Ga", 0.5, 0.5, 0.2271], ["Ga", 0.6667, 0.8333, 0.2271], ["Ga", 0.5, 0.0, 0.2271], ["Ga", 0.6667, 0.3333, 0.2271], ["Ga", 0.8333, 0.6667, 0.2271], ["Ga", 0.8333, 0.1667, 0.2271], ["N", 0.1667, 0.6667, 0.241], ["N", 0.3333, 1.0, 0.241], ["N", 0.1667, 0.1667, 0.241], ["N", 0.3333, 0.5, 0.241], ["N", 0.5, 0.8333, 0.241], ["N", 0.5, 0.3333, 0.241], ["N", 0.6667, 0.6667, 0.241], ["N", 0.8333, 1.0, 0.241], ["N", 0.6667, 0.1667, 0.241], ["N", 0.8333, 0.5, 0.241], ["N", 0.0, 0.8333, 0.241], ["N", 1.0, 0.3333, 0.241], ["H", 0.3333, 1.0, 0.2633], ["H", 0.1667, 0.1667, 0.2633], ["H", 0.3333, 0.5, 0.2633], ["H", 0.5, 0.8333, 0.2633], ["H", 0.6667, 0.6667, 0.2633], ["H", 0.6667, 0.1667, 0.2633], ["H", 0.8333, 0.5, 0.2633], ["H", 0.0, 0.8333, 0.2633], ["H", 1.0, 0.3333, 0.2633], ["Zr", 0.168, 0.6766, 0.6819], ["O", 0.1244, 0.49, 0.9144], ["Ga", 0.1366, 0.102, 0.8561], ["O", 0.9811, 0.0986, 0.77], ["Ga", 0.7926, 0.634, 0.7998], ["Ga", 0.9483, 0.8199, 0.6775], ["O", 0.3783, 0.6783, 0.7565], ["O", 0.842, 0.1606, 0.6549], ["O", 0.3055, 0.6275, 0.8624], ["O", 0.8932, 0.0316, 0.7102], ["O", 0.731, 0.0164, 0.815], ["O", 0.6252, 0.2923, 0.8607], ["O", 0.9791, 0.6619, 0.8032], ["Ga", 0.9824, 0.1377, 0.6758], ["O", 0.5163, 0.4944, 0.6554], ["O", 0.9811, 0.6823, 0.692], ["Ga", 0.014, 0.65, 0.7607], ["O", 0.6323, 0.0056, 0.6994], ["O", 0.8512, 0.3901, 0.9131], ["Ga", 0.4934, 0.4959, 0.8169], ["O", 0.3375, 0.4955, 0.8044], ["Ga", 0.2732, 0.4937, 0.9353], ["O", 0.413, 0.7952, 0.8089], ["Ga", 0.3665, 0.8311, 0.7725], ["O", 0.1286, 0.9836, 0.7217], ["Ga", 0.4984, 0.341, 0.8709], ["O", 0.5487, 0.7388, 0.6993], ["O", 0.7846, 0.7612, 0.7027], ["Zr", 0.9273, 0.5842, 0.9327], ["O", 0.3479, 0.6537, 0.9601], ["O", 0.6561, 0.8318, 0.9636], ["O", 0.5189, 0.9857, 0.9597], ["Zr", 0.9216, 0.4374, 0.8146], ["O", 0.0855, 0.7088, 0.9028], ["O", 0.0292, 0.588, 0.8513], ["O", 0.3393, 0.1909, 0.8538], ["O", 0.7336, 0.5618, 0.9162], ["O", 0.8542, 0.8581, 0.9016], ["O", 0.5471, 0.5292, 0.9604], ["O", 0.6776, 0.8772, 0.7563], ["O", 0.1899, 0.8123, 0.767], ["O", 0.086, 0.3772, 0.7493], ["O", 0.7478, 0.1649, 0.7513], ["Ga", 0.0285, 0.753, 0.8396], ["Ga", 0.5002, 0.8068, 0.9421], ["O", 0.5758, 0.7354, 0.9136], ["O", 0.842, 0.3356, 0.7016], ["Ga", 0.643, 0.6731, 0.6715], ["O", 0.8261, 0.1936, 0.9616], ["O", 0.9926, 0.9861, 0.6564], ["Ga", 0.5844, 0.4184, 0.9373], ["O", 0.2971, 0.1663, 0.9594], ["Ga", 0.7977, 0.0579, 0.7758], ["Ga", 0.295, 0.1533, 0.9208], ["Ga", 0.0727, 0.1084, 0.7346], ["O", 0.4599, 0.9678, 0.8554], ["Ga", 0.7577, 0.2818, 0.8817], ["Zr", 0.7438, 0.7457, 0.9372], ["O", 0.9427, 0.9572, 0.9549], ["Ga", 0.5154, 0.8489, 0.6721], ["O", 0.3779, 0.1781, 0.6541], ["Ga", 0.7935, 0.8357, 0.8622], ["O", 0.1648, 0.9393, 0.8418], ["O", 0.5603, 0.2801, 0.7519], ["O", 0.3203, 0.0071, 0.9085], ["O", 0.1126, 0.6244, 0.7268], ["Ga", 0.2227, 0.5465, 0.7353], ["Ga", 0.3593, 0.0136, 0.6699], ["Ga", 0.5255, 0.3338, 0.6793], ["Ga", 0.9104, 0.1558, 0.8355], ["O", 0.1133, 0.2358, 0.7046], ["O", 0.8744, 0.2901, 0.8517], ["Ga", 0.3666, 0.054, 0.8367], ["O", 0.2419, 0.2558, 0.758], ["O", 0.304, 0.8771, 0.6995], ["Ga", 0.7015, 0.1756, 0.6771], ["Ga", 0.5724, 0.28, 0.7934], ["O", 0.6438, 0.8191, 0.6494], ["Ga", 0.9752, 0.3271, 0.9355], ["O", 0.1245, 0.5112, 0.8032], ["O", 0.925, 0.2575, 0.7992], ["O", 0.367, 0.473, 0.906], ["O", 0.5546, 0.5488, 0.7443], ["O", 0.1395, 0.1063, 0.8983], ["O", 0.9746, 0.481, 0.9618], ["Ga", 0.4304, 0.3475, 0.748], ["Ga", 0.8489, 0.4885, 0.6789], ["O", 0.2521, 0.5346, 0.6964], ["Ga", 0.2873, 0.6118, 0.8225], ["O", 0.4294, 0.9852, 0.7493], ["O", 0.6956, 0.335, 0.6542], ["Ga", 0.2663, 0.3775, 0.6868], ["O", 0.6937, 0.4801, 0.6984], ["O", 0.8526, 0.6729, 0.7583], ["O", 0.1573, 0.3032, 0.653], ["O", 0.9342, 0.183, 0.9098], ["O", 0.8484, 0.668, 0.9628], ["O", 0.1343, 0.7872, 0.9592], ["Ga", 0.4687, 0.9912, 0.8946], ["Ga", 0.9039, 0.3372, 0.7397], ["Ga", 0.2469, 0.9291, 0.7338], ["O", 0.5317, 0.1709, 0.6961], ["O", 0.1145, 0.226, 0.83], ["O", 0.6341, 0.6596, 0.7992], ["O", 0.643, 0.1209, 0.906], ["O", 0.5123, 0.0055, 0.6515], ["O", 0.9048, 0.4582, 0.7669], ["Ga", 0.5642, 0.9066, 0.8337], ["O", 0.8105, 0.6845, 0.6512], ["Ga", 0.7306, 0.6061, 0.7278], ["O", 0.4546, 0.3499, 0.7937], ["Ga", 0.661, 0.1598, 0.9457], ["Zr", 0.1383, 0.3119, 0.7888], ["Ga", 0.5811, 0.138, 0.7337], ["Ga", 0.4669, 0.624, 0.8818], ["Ga", 0.2328, 0.835, 0.9265], ["O", 0.9299, 0.0169, 0.8543], ["O", 0.6068, 0.7928, 0.8567], ["O", 0.4801, 0.0992, 0.8054], ["O", 0.3403, 0.7199, 0.6534], ["Ga", 0.5526, 0.6905, 0.7653], ["O", 0.3997, 0.3451, 0.7053], ["O", 0.6376, 0.3074, 0.9597], ["Ga", 0.1391, 0.5902, 0.8821], ["O", 0.143, 0.3481, 0.9585], ["O", 0.3841, 0.8164, 0.9128], ["O", 0.8484, 0.7302, 0.8398], ["Ga", 0.969, 0.0459, 0.9181], ["O", 0.73, 0.4396, 0.8084], ["O", 0.1839, 0.86, 0.6529], ["O", 0.0082, 0.5286, 0.654], ["O", 0.5152, 0.5061, 0.8568], ["Ga", 0.7118, 0.8985, 0.7154], ["O", 0.4699, 0.2954, 0.9099]]}, "definitions": "The barrier for holes is the channel's valence edge less the insulator's, and that for electrons is the insulator's conduction edge less the channel's. By our own rule, the glass's valence edge passes over one filled level for every 20 anions, which in oxides usually puts it 0.2 to 0.7 eV under the highest, and with nitrogen can put it further. Its conduction edge passes over up to as many empty levels that are spread over fewer than ten atoms.", "run_times": ["r²SCAN and HSE06 on the channel's crystal (4 atoms): 11 s on 16 vCPUs (Intel Xeon).", "melt, quench and vibrations of the glass with PET-MAD, 6 runs (120 atoms): 2,066 to 2,532 s each on 4 vCPUs (AMD EPYC).", "r²SCAN relaxation of the glass in the DFT code, 6 runs (120 atoms): 149 to 357 s each on 16 vCPUs (AMD EPYC, Intel Xeon).", "levels of the glass in the DFT code, once with HSE06 and twice with dielectric-dependent PBE0, 6 runs (120 atoms): 392 to 522 s each on 16 vCPUs (AMD EPYC).", "melt and quench of the insulator on the channel with PET-MAD, 10 runs (302 atoms): 672 to 1,712 s each on 16 vCPUs (AMD EPYC, Intel Xeon).", "r²SCAN relaxation of the stack in the DFT code, 10 runs (392 atoms): 501 to 962 s each on 16 vCPUs (Intel Xeon)."]}